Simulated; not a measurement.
{"formula": "La2Fe2Ge2C", "space_group": "C2/m", "property": "altermagnetism and spin splitting", "method": {"name": "r²SCAN", "program": "dft", "known_error": "Its classing of a given order agreed with a second analysis for all 137 antiferromagnets in our tests, so it is as sure as the calculated order and structure."}, "notes": ["In the calculated order, spins are opposed in half of the Fe–Fe pairs at 3.18 Å and in all at 3.64 Å. The real crystal's pattern can be another.", "The remaining notes are on the crystal's structure and ground state.", "r²SCAN puts the magnetic metals Cr, Fe and Co too low in energy beside many of their compounds, so one that has been made can seem unstable, most of all where that element is among its competing phases.", "r²SCAN can give a metal moments that are too large, or that the real one lacks, and can choose the wrong order."], "caution": "The crystal's structure or ground state is in some doubt; see the notes after the results.", "structure": {"cell": {"a": 11.406, "b": 4.158, "c": 7.27, "beta": 129.23}, "sites": [["La", "4i", 0.4445, 0, 0.7059], ["Fe", "4i", 0.1886, 0, 0.087], ["Ge", "4i", 0.1782, 0, 0.737], ["C", "2a", 0, 0, 0]], "relaxed_in": "r²SCAN", "starting_structure": "a calculated one from the Alexandria database"}, "values": {"is_altermagnet": false, "largest_spin_moment_within_a_sphere_μB": 2.06}, "ground_state": {"method": "r²SCAN", "program": "dft", "energy_above_hull_meV_per_atom": 7, "magnetic_order": "antiferromagnetic"}, "notes_on_the_results": {"notes": ["It isn't an altermagnet, since a translation takes one spin's atoms to the other's, which makes the two spins' bands the same at every k-point. None of the orders that were searched is one.", "The remaining notes are on the crystal's structure and ground state.", "In its magnetic order, a distortion strains the crystal by up to 0.5% and shifts atoms by up to 0.03 Å, which is averaged out in the structure that is given."]}}